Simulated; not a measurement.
{"material": "amorphous SiO₂/largely crystalline HfO₂ with an oxide layer of 75% Ca and 25% Li", "family": "dipole layers between amorphous silica and largely crystalline hafnia", "design": {"dopant": "Ca", "codopant": "Li", "share": 25}, "added_cations_1e14_per_cm2": {"Ca": 5.44, "Li": 1.81}, "method": "Learned potentials made this structure. NEP89 quenched the two films, and PET-MAD relaxed them, and then, with every mass set to 25 u, melted the middle of the stack at 5000 K, held it at 3200 K for 4.5 ps, cooled it to 1400 K in 9 ps and then to 100 K, and relaxed it. r²SCAN at 500 eV (PAW, Γ point, dipole correction) then relaxed it for up to 12 steps, towards 0.12 eV/Å. Atoms tagged 0 stayed where the potentials put them, and those tagged 2 moved as one body. The undoped stacks' and crystalline oxides' values were calculated beforehand in the DFT code, with the same PAW files. A threshold shift is the vacuum step of a blank, which is the same stack with a layer of HfO₂, less this stack's.", "check_against_measurements": "This method missed its check: for six elements, differences between mean shifts were 0.32 V off, where 0.25 was allowed and predicting no change gives 0.44. That supports a large change's direction, and not its size. The other quantities are unchecked. No measured shift was compared for Ca. No measured shift was compared for Li.", "limits": "There is no silicon channel, gate metal or fixed charge, and the layer was put at the interface by hand. The potentials have no explicit long-range electrostatics. PET-MAD's energies favour large dipoles more than r²SCAN's do, so it probably exaggerates differences between layers. The slab's free faces can set its gap. The melt's height is fixed by an assumed volume for each oxide, which the added thickness mostly repeats.", "note": "This is one small glass. Its step scatters from glass to glass by 0.6 to 1.2 V, depending on the layer, so only the mean of many is a prediction. A state's shares are as the DFT code divides it among the atoms, and another division would give other shares.", "zero_of_the_shifts": "The blank only adds HfO₂ to HfO₂, which should shift nothing, yet its vacuum step lies 0.26 ± 0.05 V from that of the stack with no layer, for an unknown cause. So the zero of these shifts is unsure by about that much, and those from the blank were mostly more negative than the measured ones.", "threshold_shift_of_all_cells_V": {"mean": -0.834, "standard_error": 0.082, "cells": 124, "mean_from_the_stack_with_no_layer": -0.563}, "r2SCAN": {"vacuum_step_hafnia_less_silica_eV": -1.337, "slab_gap_eV": 3.592, "highest_filled_state_shares": {"Si": 0.03, "O": 0.94, "Hf": 0.0, "Ca": 0.02, "Li": 0.0}, "lowest_empty_state_shares": {"Si": 0.0, "O": 0.44, "Hf": 0.56, "Ca": 0.0, "Li": 0.0}, "threshold_shift_V": -0.203, "largest_force_left_eV_per_angstrom": 0.082, "dopants": {"Ca": {"effective_coordination_number": 4.82, "oxygen_bond_angstrom": 2.36, "share_of_its_oxygens_on_Si": 0.65, "share_of_its_oxygens_on_Hf": 0.5}, "Li": {"effective_coordination_number": 2.63, "oxygen_bond_angstrom": 1.907, "share_of_its_oxygens_on_Si": 0.83, "share_of_its_oxygens_on_Hf": 0.67}}, "Si_O_Si_bridges": 39, "oxygens_on_one_Si": 18, "O_O_bonds": 0}, "structure_from_the_learned_potentials": {"cell_angstrom": [10.5, 10.5, 29.0], "elements": "Si O Si O O O O Si Si Si O Si Si O O O O O Si O O O Si Si O O Si O O Si Si O Si O O O O O Si O O Si O O O O O Si Si O O O O Si Si O O O O O O Si Si O O O O Si O Si O O O Hf Hf O Hf Hf O Hf Hf O O O O O O O O O Hf Hf Hf O O O O O O O Hf Hf Hf Hf O O O O Hf O O O Hf O O Hf O O O O O Hf O O O O O Hf O O O O Hf O Hf Hf Hf Hf O O O O O Hf Ca O O O Ca O O O Ca Li Ca Li Ca O Ca", "tags": "111110010000110110011101010101100001001110000101001011000001110010111011222111211211211111222111121211121212111112122212112122121112111112111221111111111111111", "positions_angstrom": [[6.577, 6.288, 10.005], [0.206, 6.189, 16.995], [1.328, 4.356, 10.714], [10.476, 3.562, 16.452], [7.004, 0.627, 9.616], [4.228, 0.771, 6.225], [3.615, 0.023, 8.579], [9.011, 5.356, 11.862], [8.544, 1.323, 6.341], [1.654, 8.799, 6.845], [7.317, 7.693, 6.322], [6.32, 3.353, 6.377], [8.414, 2.623, 11.542], [7.622, 3.02, 10.183], [10.498, 6.438, 8.766], [7.784, 5.758, 10.912], [8.617, 3.92, 12.523], [3.289, 8.769, 6.676], [4.272, 9.977, 7.194], [6.174, 7.77, 10.633], [1.674, 3.066, 11.652], [9.121, 6.553, 12.93], [1.027, 1.058, 6.056], [6.363, 2.191, 9.44], [3.034, 5.487, 8.242], [5.043, 2.23, 10.298], [7.544, 6.204, 6.965], [1.502, 0.757, 12.716], [8.376, 9.32, 8.205], [4.298, 6.784, 13.927], [7.245, 1.216, 13.995], [3.107, 3.1, 7.351], [0.102, 6.146, 7.186], [7.594, 2.522, 5.792], [7.888, 10.376, 5.925], [9.885, 2.023, 11.219], [9.104, 5.886, 6.658], [1.35, 9.315, 8.387], [2.35, 0.816, 16.445], [9.323, 10.087, 10.364], [10.466, 5.126, 11.173], [2.081, 4.222, 7.886], [1.308, 1.248, 7.662], [0.946, 4.78, 6.879], [2.177, 1.953, 5.278], [2.581, 10.498, 17.846], [8.712, 1.345, 7.985], [4.601, 8.069, 11.15], [7.343, 9.203, 6.925], [6.665, 4.953, 6.384], [6.724, 10.218, 13.907], [1.139, 9.95, 5.798], [4.596, 9.596, 11.556], [3.609, 5.933, 9.692], [8.544, 0.18, 9.109], [5.803, 9.532, 7.317], [6.145, 2.661, 7.855], [0.892, 7.412, 6.537], [7.179, 6.339, 8.543], [7.548, 1.542, 12.371], [1.307, 3.728, 9.225], [0.913, 1.604, 11.54], [2.012, 0.276, 8.773], [4.918, 3.121, 5.54], [2.59, 5.359, 10.819], [10.025, 1.533, 5.696], [1.689, 0.834, 10.233], [10.416, 7.308, 13.678], [5.164, 5.47, 9.948], [3.613, 2.255, 6.051], [3.626, 7.568, 9.919], [5.301, 7.9, 14.573], [2.115, 9.589, 21.873], [9.121, 7.917, 23.003], [0.382, 5.481, 21.395], [2.452, 4.698, 17.174], [9.176, 2.581, 20.783], [9.354, 1.883, 16.589], [9.13, 4.491, 21.901], [3.833, 3.443, 17.992], [5.675, 7.547, 19.117], [7.372, 6.672, 23.131], [6.044, 2.28, 14.442], [7.614, 0.933, 20.527], [5.619, 1.525, 22.578], [0.339, 8.41, 18.795], [6.7, 5.751, 19.434], [5.309, 2.081, 18.76], [5.039, 10.269, 16.738], [0.739, 1.008, 16.316], [3.862, 0.19, 22.41], [7.363, 0.189, 22.422], [5.618, 7.926, 22.997], [2.481, 7.703, 17.089], [3.888, 3.638, 20.229], [8.864, 10.485, 17.42], [2.014, 2.714, 18.735], [3.873, 9.112, 23.713], [0.957, 5.898, 19.394], [9.122, 1.521, 22.594], [8.17, 9.983, 19.157], [0.572, 4.108, 18.267], [4.472, 0.152, 18.648], [3.882, 5.484, 21.394], [3.861, 6.221, 19.43], [2.12, 1.525, 22.576], [7.749, 3.392, 16.378], [2.11, 7.018, 21.197], [7.553, 4.333, 18.187], [3.83, 1.059, 20.567], [9.178, 2.558, 18.578], [3.906, 8.791, 19.392], [2.08, 2.545, 20.819], [5.632, 4.498, 21.89], [9.251, 4.94, 19.191], [0.36, 0.187, 22.42], [5.612, 7.018, 21.191], [3.871, 6.67, 23.134], [8.619, 1.443, 14.791], [0.367, 9.107, 23.722], [6.224, 9.701, 19.063], [4.08, 8.662, 16.061], [7.361, 9.11, 23.722], [7.134, 5.565, 14.669], [2.131, 4.495, 21.892], [0.372, 6.666, 23.14], [7.322, 3.473, 20.3], [7.386, 5.482, 21.393], [0.407, 3.603, 20.417], [9.782, 8.07, 14.974], [2.741, 10.194, 15.289], [5.62, 9.59, 21.861], [6.002, 4.186, 15.257], [7.948, 8.045, 18.956], [1.873, 6.112, 15.92], [9.525, 6.825, 18.61], [5.567, 2.611, 20.809], [2.117, 7.921, 23.002], [5.393, 7.557, 17.17], [0.683, 5.952, 14.29], [0.332, 1.151, 20.636], [9.124, 7.014, 21.195], [9.115, 9.585, 21.876], [2.262, 7.615, 19.194], [0.33, 9.259, 16.669], [4.376, 5.258, 14.477], [2.932, 7.389, 14.628], [4.33, 6.98, 12.33], [7.015, 9.846, 11.669], [0.686, 8.173, 12.583], [8.156, 6.034, 17.189], [5.47, 4.362, 17.208], [9.226, 5.067, 15.324], [1.65, 9.624, 13.468], [0.172, 8.098, 10.218], [4.89, 1.107, 15.478], [3.749, 1.159, 11.603], [3.426, 2.079, 16.462], [7.295, 7.661, 15.603]]}, "structure_after_r2SCAN": {"cell_angstrom": [10.5, 10.5, 29.0], "elements": "Si O Si O O O O Si Si Si O Si Si O O O O O Si O O O Si Si O O Si O O Si Si O Si O O O O O Si O O Si O O O O O Si Si O O O O Si Si O O O O O O Si Si O O O O Si O Si O O O Hf Hf O Hf Hf O Hf Hf O O O O O O O O O Hf Hf Hf O O O O O O O Hf Hf Hf Hf O O O O Hf O O O Hf O O Hf O O O O O Hf O O O O O Hf O O O O Hf O Hf Hf Hf Hf O O O O O Hf Ca O O O Ca O O O Ca Li Ca Li Ca O Ca", "tags": "111110010000110110011101010101100001001110000101001011000001110010111011222111211211211111222111121211121212111112122212112122121112111112111221111111111111111", "positions_angstrom": [[6.565, 6.28, 9.997], [0.25, 6.175, 16.951], [1.325, 4.359, 10.708], [10.513, 3.557, 16.411], [7.005, 0.625, 9.613], [4.228, 0.771, 6.225], [3.615, 0.023, 8.579], [8.998, 5.348, 11.845], [8.544, 1.323, 6.341], [1.654, 8.799, 6.845], [7.317, 7.693, 6.322], [6.32, 3.353, 6.377], [8.426, 2.612, 11.525], [7.642, 3.012, 10.163], [10.498, 6.438, 8.766], [7.755, 5.746, 10.92], [8.604, 3.913, 12.51], [3.289, 8.769, 6.676], [4.272, 9.977, 7.194], [6.181, 7.777, 10.591], [1.681, 3.079, 11.652], [9.134, 6.565, 12.888], [1.027, 1.058, 6.056], [6.368, 2.191, 9.44], [3.034, 5.487, 8.242], [5.055, 2.252, 10.304], [7.544, 6.204, 6.965], [1.54, 0.766, 12.713], [8.376, 9.32, 8.205], [4.327, 6.76, 13.881], [7.288, 1.18, 13.961], [3.107, 3.1, 7.351], [0.102, 6.146, 7.186], [7.594, 2.522, 5.792], [7.888, 10.376, 5.925], [9.902, 2.02, 11.222], [9.104, 5.886, 6.658], [1.35, 9.315, 8.387], [2.385, 0.822, 16.411], [9.325, 10.089, 10.362], [10.448, 5.102, 11.152], [2.081, 4.222, 7.886], [1.308, 1.248, 7.662], [0.946, 4.78, 6.879], [2.177, 1.953, 5.278], [2.604, 10.503, 17.817], [8.712, 1.345, 7.985], [4.616, 8.081, 11.118], [7.343, 9.203, 6.925], [6.665, 4.953, 6.384], [6.796, 10.172, 13.883], [1.139, 9.95, 5.798], [4.63, 9.602, 11.546], [3.601, 5.944, 9.69], [8.544, 0.18, 9.109], [5.803, 9.532, 7.317], [6.145, 2.661, 7.855], [0.892, 7.412, 6.537], [7.179, 6.339, 8.543], [7.567, 1.515, 12.34], [1.314, 3.722, 9.223], [0.934, 1.61, 11.543], [2.012, 0.276, 8.773], [4.918, 3.121, 5.54], [2.572, 5.38, 10.811], [10.025, 1.533, 5.696], [1.695, 0.838, 10.23], [10.441, 7.311, 13.623], [5.153, 5.468, 9.942], [3.613, 2.255, 6.051], [3.627, 7.58, 9.899], [5.33, 7.87, 14.529], [2.163, 9.59, 21.815], [9.169, 7.918, 22.945], [0.43, 5.482, 21.337], [2.493, 4.7, 17.125], [9.223, 2.583, 20.719], [9.384, 1.878, 16.55], [9.179, 4.492, 21.843], [3.881, 3.466, 17.955], [5.732, 7.574, 19.072], [7.42, 6.673, 23.073], [6.087, 2.241, 14.403], [7.652, 0.939, 20.472], [5.667, 1.526, 22.52], [0.378, 8.408, 18.76], [6.748, 5.761, 19.382], [5.344, 2.078, 18.713], [5.059, 10.256, 16.694], [0.777, 1.028, 16.286], [3.91, 0.19, 22.352], [7.411, 0.19, 22.364], [5.667, 7.926, 22.939], [2.512, 7.692, 17.037], [3.941, 3.645, 20.182], [8.903, 10.466, 17.37], [2.07, 2.72, 18.694], [3.922, 9.112, 23.655], [0.996, 5.908, 19.347], [9.17, 1.522, 22.536], [8.215, 9.98, 19.109], [0.626, 4.109, 18.213], [4.504, 0.153, 18.6], [3.93, 5.485, 21.336], [3.907, 6.217, 19.369], [2.169, 1.526, 22.518], [7.791, 3.387, 16.33], [2.158, 7.019, 21.139], [7.579, 4.345, 18.131], [3.874, 1.062, 20.517], [9.218, 2.535, 18.536], [3.946, 8.8, 19.361], [2.128, 2.549, 20.77], [5.68, 4.499, 21.832], [9.289, 4.93, 19.138], [0.409, 0.188, 22.362], [5.66, 7.018, 21.133], [3.919, 6.671, 23.076], [8.66, 1.428, 14.751], [0.415, 9.108, 23.664], [6.265, 9.716, 19.022], [4.112, 8.646, 16.006], [7.409, 9.111, 23.664], [7.177, 5.551, 14.631], [2.179, 4.496, 21.834], [0.42, 6.667, 23.082], [7.366, 3.477, 20.233], [7.435, 5.482, 21.335], [0.454, 3.603, 20.362], [9.833, 8.081, 14.926], [2.759, 10.183, 15.263], [5.669, 9.591, 21.803], [6.053, 4.164, 15.197], [7.987, 8.049, 18.92], [1.902, 6.103, 15.866], [9.564, 6.817, 18.561], [5.621, 2.609, 20.759], [2.166, 7.922, 22.944], [5.431, 7.575, 17.136], [0.706, 5.961, 14.234], [0.383, 1.147, 20.581], [9.172, 7.015, 21.137], [9.163, 9.586, 21.818], [2.312, 7.621, 19.143], [0.385, 9.275, 16.64], [4.418, 5.227, 14.41], [2.962, 7.368, 14.575], [4.356, 6.977, 12.288], [7.065, 9.812, 11.649], [0.697, 8.182, 12.525], [8.192, 6.04, 17.142], [5.519, 4.365, 17.143], [9.273, 5.063, 15.287], [1.644, 9.629, 13.458], [0.153, 8.11, 10.194], [4.921, 1.104, 15.446], [3.775, 1.165, 11.613], [3.468, 2.08, 16.432], [7.334, 7.67, 15.545]]}, "run_times": ["melt and quench of 2 cells with the learned potential PET-MAD, 64 runs (159 atoms): 1,928 to 5,851 s each on 4 vCPUs (AMD EPYC, Intel Xeon).", "r²SCAN relaxation, 124 runs (159 atoms): 124 to 1,254 s each on 16 vCPUs (AMD EPYC, Intel Xeon).", "HSE06 single point, 4 runs (159 atoms): 362 to 1,818 s each on 16 vCPUs (AMD EPYC, Intel Xeon)."]}